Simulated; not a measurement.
{"material": "amorphous SiO₂/largely crystalline HfO₂ with an oxide layer of 50% B and 50% Sc, at 10.9×10¹⁴ cations/cm²", "family": "thinner and thicker dipole layers between amorphous silica and largely crystalline hafnia", "design": {"dopant": "Sc", "codopant": "B", "share": 50, "cations": 12}, "added_cations_1e14_per_cm2": {"B": 5.44, "Sc": 5.44}, "method": "Learned potentials made this structure. NEP89 quenched the two films, and PET-MAD relaxed them, and then, with every mass set to 25 u, melted the middle of the stack at 5000 K, held it at 3200 K for 4.5 ps, cooled it to 1400 K in 9 ps and then to 100 K, and relaxed it. r²SCAN at 500 eV (PAW, Γ point, dipole correction) then relaxed it for up to 12 steps, towards 0.12 eV/Å. Atoms tagged 0 stayed where the potentials put them, and those tagged 2 moved as one body. The undoped stacks' and crystalline oxides' values were calculated beforehand in the DFT code, with the same PAW files. A threshold shift is the vacuum step of a blank, which is the same stack with a layer of HfO₂, less this stack's. The blank's layer has as many cations as this one. What HSE06 adds to the blank is taken from a blank with eight. No cell was tested for whether bonds still join the silica to the hafnia.", "check_against_measurements": "At this dose the method failed its check. With La, Al and Y, mean shifts from the blank were 0.37 V off, where predicting no shift gives 0.29, though the three came out in the measured order. From the stack with no layer, which wasn't the check's zero, they were 0.20 V off. The measured values were interpolated or scaled from other doses, and the other elements and quantities are unchecked at this one. No measured shift was compared for B. Measured with Sc alone, in other stacks: −0.05 V for a whole film of its oxide, with fixed charge taken out (Adachi et al., ECS Transactions 11(4), 157, 2007).", "limits": "There is no silicon channel, gate metal or fixed charge, and the layer was put at the interface by hand. The potentials have no explicit long-range electrostatics. PET-MAD's energies favour large dipoles more than r²SCAN's do, so it probably exaggerates differences between layers. The slab's free faces can set its gap. The melt's height is fixed by an assumed volume for each oxide, which the added thickness mostly repeats.", "note": "This is one small glass. Its step scatters from glass to glass by 0.6 to 1.2 V, depending on the layer, so only the mean of many is a prediction. A state's shares are as the DFT code divides it among the atoms, and another division would give other shares.", "zero_of_the_shifts": "The blank only adds HfO₂ to HfO₂, which should shift nothing, yet its vacuum step lies 0.41 ± 0.05 V from that of the stack with no layer, for an unknown cause. So the zero of these shifts is unsure by about that much, and those from the blank were mostly more negative than the measured ones. This layer's mean shift is negative from the blank and positive from the stack with no layer, so the calculation doesn't show which way it moves a threshold.", "threshold_shift_of_all_cells_V": {"mean": -0.246, "standard_error": 0.081, "cells": 127, "mean_from_the_stack_with_no_layer": 0.161}, "r2SCAN": {"vacuum_step_hafnia_less_silica_eV": -2.698, "slab_gap_eV": 3.595, "highest_filled_state_shares": {"O": 0.94, "Si": 0.02, "Hf": 0.0, "Sc": 0.02, "B": 0.02}, "lowest_empty_state_shares": {"O": 0.39, "Si": 0.0, "Hf": 0.6, "Sc": 0.0, "B": 0.0}, "threshold_shift_V": -0.094, "largest_force_left_eV_per_angstrom": 0.425, "dopants": {"B": {"effective_coordination_number": 3.14, "oxygen_bond_angstrom": 1.386, "share_of_its_oxygens_on_Si": 0.29, "share_of_its_oxygens_on_Hf": 0.18}, "Sc": {"effective_coordination_number": 4.52, "oxygen_bond_angstrom": 2.059, "share_of_its_oxygens_on_Si": 0.24, "share_of_its_oxygens_on_Hf": 0.52}}, "Si_O_Si_bridges": 43, "oxygens_on_one_Si": 10, "O_O_bonds": 0}, "structure_from_the_learned_potentials": {"cell_angstrom": [10.5, 10.5, 30.0], "elements": "O O O O O O Si O O O O Si O Si O O O O O O Si Si O O O Si O O Si Si O O Si O O O Si Si O O O Si O Si O Si O O O O O Si Si Si O O Si Si O Si O Si O Si O O O Si O O O Si O Hf Hf O O Hf O Hf Hf O O Hf O O Hf O O O O O Hf Hf Hf O O O O O O Hf O Hf O O O Hf O Hf O Hf Hf Hf O O Hf O O O O O O Hf O O O O O O O O Hf O O O Hf Hf O O Hf Hf O O O O Sc O B O O O O O O Sc Sc O B B B O O O Sc O O B O O Sc O Sc B", "tags": "011100101001001010101011100101000010110010110100011001110010010011011101122211221122222221111111222122221222111221111121211112221121122121222111111111111111111111111111111111", "positions_angstrom": [[5.513, 0.102, 5.675], [9.522, 0.588, 9.836], [10.384, 6.848, 12.132], [6.006, 6.895, 10.545], [1.048, 9.253, 6.439], [4.401, 6.578, 8.563], [4.319, 3.624, 9.781], [0.268, 1.223, 5.634], [9.201, 7.652, 14.958], [9.171, 1.807, 7.62], [7.974, 6.078, 5.506], [10.223, 8.163, 16.192], [6.774, 4.021, 6.484], [9.333, 6.546, 8.248], [5.344, 7.211, 13.11], [2.059, 8.61, 8.752], [8.789, 8.818, 10.918], [5.366, 3.629, 8.566], [9.276, 6.517, 9.845], [2.837, 3.448, 9.126], [5.073, 7.708, 9.514], [8.251, 4.642, 6.284], [4.047, 4.79, 10.946], [7.874, 6.709, 12.232], [4.09, 3.241, 13.37], [6.03, 10.327, 8.689], [4.247, 4.987, 6.521], [6.82, 0.047, 10.108], [10.263, 1.562, 8.773], [2.471, 8.674, 10.318], [8.074, 7.434, 7.693], [4.642, 2.486, 6.267], [9.298, 1.867, 6.0], [9.106, 3.44, 5.562], [0.168, 0.627, 12.781], [2.879, 0.58, 6.174], [1.622, 0.765, 12.092], [1.363, 6.185, 11.875], [4.71, 0.629, 8.148], [7.489, 8.835, 5.579], [7.436, 2.248, 18.965], [4.408, 0.924, 6.558], [2.044, 7.242, 10.872], [3.293, 2.114, 14.258], [7.22, 0.104, 7.636], [4.824, 3.854, 12.087], [5.75, 8.758, 8.452], [9.016, 5.047, 7.674], [2.831, 7.26, 6.618], [1.798, 2.124, 11.217], [1.919, 9.952, 11.157], [1.318, 0.357, 6.554], [1.547, 7.996, 7.345], [1.548, 3.389, 10.224], [2.159, 6.165, 13.269], [1.26, 4.739, 11.081], [7.268, 7.373, 6.26], [4.265, 6.544, 6.941], [4.093, 8.678, 10.373], [5.257, 3.793, 6.953], [1.049, 0.831, 8.091], [6.296, 6.411, 12.071], [5.643, 7.14, 6.299], [7.098, 10.354, 6.024], [5.014, 2.659, 10.946], [2.701, 0.937, 13.296], [0.276, 7.023, 7.628], [8.345, 10.38, 10.713], [6.08, 4.827, 12.447], [0.225, 2.984, 9.385], [8.124, 0.929, 5.362], [9.078, 7.256, 11.281], [0.512, 2.026, 18.957], [0.469, 1.855, 24.207], [0.469, 7.11, 24.206], [5.722, 3.008, 24.629], [0.455, 9.584, 19.071], [5.736, 3.449, 19.237], [9.223, 8.259, 24.63], [9.22, 9.695, 23.102], [0.493, 0.628, 20.495], [9.194, 9.901, 20.893], [2.214, 8.257, 24.632], [7.469, 7.111, 24.21], [7.469, 0.606, 22.621], [3.968, 0.605, 22.619], [2.219, 4.444, 23.109], [5.72, 8.259, 24.638], [9.22, 5.817, 24.579], [5.776, 4.73, 20.898], [5.75, 9.951, 20.967], [1.891, 7.24, 20.046], [5.753, 8.724, 19.299], [9.107, 8.739, 18.926], [7.485, 0.838, 20.513], [9.286, 7.204, 20.311], [7.473, 3.332, 22.814], [3.969, 5.857, 22.624], [0.472, 5.848, 22.626], [5.714, 1.998, 20.764], [0.471, 3.322, 22.816], [3.969, 7.108, 24.21], [5.716, 0.568, 24.576], [2.218, 9.693, 23.1], [4.125, 10.108, 19.008], [0.469, 8.572, 22.807], [2.222, 5.815, 24.58], [5.721, 4.448, 23.104], [7.54, 4.788, 18.906], [3.991, 0.905, 20.568], [3.617, 4.508, 15.798], [5.719, 9.696, 23.106], [9.223, 4.446, 23.108], [7.49, 6.095, 20.487], [5.351, 9.371, 16.862], [9.296, 9.371, 16.856], [2.266, 3.446, 19.324], [5.827, 7.251, 20.781], [2.217, 3.004, 24.637], [9.167, 4.67, 20.951], [3.97, 3.331, 22.82], [3.157, 8.396, 16.965], [2.174, 4.782, 20.989], [3.953, 6.162, 20.497], [0.425, 4.722, 18.995], [9.218, 0.565, 24.574], [3.97, 8.579, 22.821], [0.469, 0.598, 22.622], [7.277, 7.394, 18.667], [7.068, 7.347, 15.738], [7.468, 5.858, 22.626], [2.264, 2.001, 20.742], [2.433, 8.904, 18.828], [9.22, 3.007, 24.634], [5.717, 5.817, 24.578], [2.113, 0.383, 17.394], [7.47, 1.862, 24.203], [0.427, 6.013, 20.554], [7.468, 8.579, 22.819], [2.218, 0.563, 24.572], [3.968, 1.858, 24.205], [9.204, 3.27, 19.223], [2.294, 9.951, 20.874], [1.382, 5.128, 15.83], [8.359, 0.558, 12.174], [9.673, 3.214, 17.194], [4.025, 0.751, 17.177], [10.164, 7.18, 17.541], [9.343, 0.412, 13.135], [6.219, 9.252, 14.009], [5.615, 4.019, 17.188], [8.98, 0.066, 14.387], [8.506, 5.532, 15.954], [4.061, 2.181, 18.81], [1.992, 2.843, 15.03], [7.652, 9.406, 15.285], [6.803, 5.889, 17.216], [2.058, 3.346, 17.285], [4.643, 4.859, 16.632], [4.332, 8.619, 16.313], [8.255, 6.775, 15.449], [4.302, 8.15, 14.972], [1.125, 8.128, 15.477], [9.264, 1.894, 20.719], [10.288, 5.098, 16.948], [3.913, 4.698, 19.155], [4.074, 7.615, 19.141], [2.293, 3.974, 15.966], [4.893, 6.178, 16.794], [4.214, 1.46, 15.394], [0.804, 1.817, 16.896], [7.461, 9.964, 18.979], [2.506, 6.756, 15.067], [5.35, 8.242, 14.012]]}, "structure_after_r2SCAN": {"cell_angstrom": [10.5, 10.5, 30.0], "elements": "O O O O O O Si O O O O Si O Si O O O O O O Si Si O O O Si O O Si Si O O Si O O O Si Si O O O Si O Si O Si O O O O O Si Si Si O O Si Si O Si O Si O Si O O O Si O O O Si O Hf Hf O O Hf O Hf Hf O O Hf O O Hf O O O O O Hf Hf Hf O O O O O O Hf O Hf O O O Hf O Hf O Hf Hf Hf O O Hf O O O O O O Hf O O O O O O O O Hf O O O Hf Hf O O Hf Hf O O O O Sc O B O O O O O O Sc Sc O B B B O O O Sc O O B O O Sc O Sc B", "tags": "011100101001001010101011100101000010110010110100011001110010010011011101122211221122222221111111222122221222111221111121211112221121122121222111111111111111111111111111111111", "positions_angstrom": [[5.513, 0.102, 5.675], [9.54, 0.562, 9.822], [10.479, 6.857, 12.118], [6.119, 6.856, 10.457], [1.048, 9.253, 6.439], [4.401, 6.578, 8.563], [4.318, 3.563, 9.758], [0.268, 1.223, 5.634], [9.692, 7.441, 14.841], [9.171, 1.807, 7.62], [7.974, 6.078, 5.506], [10.582, 7.984, 16.123], [6.774, 4.021, 6.484], [9.333, 6.546, 8.248], [5.462, 7.025, 13.006], [2.059, 8.61, 8.752], [8.833, 8.809, 10.958], [5.366, 3.629, 8.566], [9.324, 6.515, 9.841], [2.837, 3.448, 9.126], [5.113, 7.685, 9.502], [8.251, 4.642, 6.284], [4.125, 4.712, 10.948], [7.986, 6.608, 12.191], [4.291, 3.132, 13.31], [6.03, 10.327, 8.689], [4.247, 4.987, 6.521], [6.841, 0.018, 10.11], [10.263, 1.562, 8.773], [2.515, 8.635, 10.296], [8.074, 7.434, 7.693], [4.642, 2.486, 6.267], [9.298, 1.867, 6.0], [9.106, 3.44, 5.562], [0.235, 0.61, 12.78], [2.879, 0.58, 6.174], [1.668, 0.718, 12.044], [1.427, 6.158, 11.834], [4.71, 0.629, 8.148], [7.489, 8.835, 5.579], [7.768, 2.134, 18.784], [4.408, 0.924, 6.558], [2.113, 7.18, 10.812], [3.484, 1.977, 14.128], [7.22, 0.104, 7.636], [4.964, 3.74, 11.996], [5.75, 8.758, 8.452], [9.016, 5.047, 7.674], [2.831, 7.26, 6.618], [1.831, 2.089, 11.191], [1.929, 9.896, 11.13], [1.318, 0.357, 6.554], [1.547, 7.996, 7.345], [1.555, 3.364, 10.217], [2.281, 6.118, 13.195], [1.285, 4.705, 11.086], [7.268, 7.373, 6.26], [4.265, 6.544, 6.941], [4.138, 8.636, 10.393], [5.257, 3.793, 6.953], [1.049, 0.831, 8.091], [6.436, 6.276, 11.941], [5.643, 7.14, 6.299], [7.098, 10.354, 6.024], [5.04, 2.546, 10.857], [2.818, 0.841, 13.189], [0.276, 7.023, 7.628], [8.369, 10.365, 10.711], [6.26, 4.681, 12.279], [0.217, 2.979, 9.399], [8.124, 0.929, 5.362], [9.162, 7.252, 11.272], [0.812, 1.956, 18.82], [0.82, 1.716, 23.999], [0.821, 6.971, 23.997], [6.073, 2.87, 24.42], [0.783, 9.426, 18.923], [6.081, 3.338, 19.042], [9.574, 8.121, 24.422], [9.571, 9.556, 22.893], [0.82, 0.514, 20.292], [9.534, 9.778, 20.71], [2.566, 8.119, 24.423], [7.82, 6.973, 24.002], [7.82, 0.467, 22.412], [4.32, 0.467, 22.41], [2.571, 4.305, 22.9], [6.071, 8.12, 24.429], [9.571, 5.679, 24.37], [6.157, 4.579, 20.694], [6.118, 9.808, 20.788], [2.265, 7.13, 19.878], [6.105, 8.603, 19.103], [9.435, 8.597, 18.758], [7.82, 0.709, 20.314], [9.604, 7.078, 20.17], [7.824, 3.193, 22.605], [4.321, 5.718, 22.415], [0.824, 5.71, 22.417], [6.068, 1.881, 20.585], [0.822, 3.184, 22.608], [4.32, 6.969, 24.001], [6.068, 0.429, 24.367], [2.57, 9.554, 22.892], [4.568, 10.046, 18.843], [0.82, 8.434, 22.599], [2.573, 5.677, 24.371], [6.072, 4.31, 22.896], [7.901, 4.677, 18.681], [4.348, 0.826, 20.383], [3.882, 4.457, 15.648], [6.07, 9.558, 22.898], [9.574, 4.308, 22.899], [7.814, 5.958, 20.278], [5.979, 9.315, 16.55], [9.657, 9.214, 16.72], [2.607, 3.33, 19.158], [6.115, 7.11, 20.543], [2.569, 2.866, 24.428], [9.505, 4.539, 20.758], [4.321, 3.192, 22.611], [3.69, 8.895, 16.778], [2.504, 4.666, 20.793], [4.218, 6.107, 20.262], [0.744, 4.615, 18.814], [9.57, 0.426, 24.366], [4.322, 8.441, 22.612], [0.82, 0.46, 22.414], [7.61, 7.257, 18.473], [7.476, 7.22, 15.516], [7.82, 5.719, 22.418], [2.592, 1.876, 20.574], [2.793, 8.896, 18.65], [9.571, 2.868, 24.425], [6.069, 5.678, 24.37], [2.39, 0.391, 17.461], [7.821, 1.723, 23.995], [0.761, 5.915, 20.344], [7.82, 8.441, 22.611], [2.569, 0.424, 24.364], [4.32, 1.719, 23.996], [9.537, 3.155, 19.067], [2.671, 9.827, 20.632], [1.661, 5.02, 15.673], [8.421, 0.572, 12.162], [9.996, 3.068, 17.027], [4.289, 0.591, 17.018], [10.401, 6.992, 17.461], [9.399, 0.414, 13.124], [6.554, 9.049, 13.759], [5.911, 3.944, 17.005], [9.036, 0.068, 14.38], [8.826, 5.364, 15.746], [4.387, 2.12, 18.66], [2.229, 2.736, 14.934], [7.776, 9.325, 15.26], [7.152, 5.777, 16.987], [2.355, 3.277, 17.146], [4.946, 4.796, 16.454], [4.818, 8.724, 16.067], [8.661, 6.629, 15.244], [4.627, 8.116, 14.829], [1.603, 7.942, 15.668], [9.589, 1.763, 20.551], [10.578, 4.959, 16.77], [4.24, 4.639, 18.962], [4.382, 7.547, 18.848], [2.563, 3.884, 15.835], [5.221, 6.118, 16.566], [4.416, 1.294, 15.232], [1.091, 1.74, 16.75], [7.804, 9.837, 18.79], [2.884, 6.576, 14.923], [5.625, 8.103, 13.82]]}, "run_times": ["melt and quench of 2 cells with the learned potential PET-MAD, 64 runs (174 atoms): 3,039 to 5,379 s each on 4 vCPUs (AMD EPYC).", "r²SCAN relaxation, 127 runs (174 atoms): 98 to 826 s each on 16 vCPUs (AMD EPYC, Intel Xeon).", "HSE06 single point, 4 runs (174 atoms): 584 to 919 s each on 16 vCPUs (AMD EPYC, Intel Xeon)."]}